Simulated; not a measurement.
{"formula": "MgAl2", "space_group": "P6_3/mmc", "property": "optical response and colour of a metal", "method": {"name": "r²SCAN", "program": "dft", "known_error": "In our tests on 21 metals, its reflectance near 633 nm missed the measured one by 4 percentage points in the median, but by 19 to 28 in copper, TiN and AuAl₂, and in an earlier test by 38 in VN."}, "notes": ["The spectrum is that of independent particles, without local fields or spin–orbit coupling. The free electrons' damping isn't calculated, but taken as 0.1 eV. The transitions between bands are smeared by 0.1 eV, and their lifetimes, which would smooth peaks and dips, are left out.", "A reflectance is a flat surface's at normal incidence, and the colour is that of its mirror reflection in daylight. They and ε are means over polarisations. The film is free-standing and has that mean ε, and the sunlight is AM1.5G. The sphere is far smaller than the wavelength, and a value for a range is a mean over photon energy.", "The lowest plasmon is taken as the first energy at which ε₁ rises through zero with an ε₂ under 2, or under 5 if that zero is sharp. The strongest peak of energy loss can lie far higher. Over 8 eV ε₁ often grazes zero, so the plasmon can be many eV wide, and another zero could have counted. Its energy hasn't been tested against measurement."], "values": {"unscreened_plasma_energy_of_free_electrons_eV": 6.88, "polarisation_of_plasmon_and_onset": "none, as they are those of the mean ε", "lowest_plasmon_eV": 14.19, "interband_onset_eV": null, "reflectance_percent": {"450 nm": 85, "550 nm": 84, "633 nm": 85, "650 nm": 85}, "permittivity_at_633_nm": {"ε1": -38, "ε2": 25}, "interband_ε2": {"0.5 eV": 240, "0.75 eV": 140, "1 eV": 82, "1.25 eV": 55, "1.5 eV": 41, "2 eV": 23, "3 eV": 7.7, "5 eV": 1.8}, "plasmonic_quality_−ε1/ε2_at_633_nm": 1.5, "colour_CIELAB": {"L*": 94, "a*": 0, "b*": 0, "C*": 0}, "sunlight_absorbed_by_an_opaque_piece_percent": 14, "daylight_through_a_10_nm_film_percent": 12, "width_of_hyperbolic_range_eV": 0.0, "absorption_of_a_small_sphere_in_water_um2_per_um3": {"400 to 700 nm": 5.0, "700 to 1350 nm": 1.3}, "mean_interband_ε2_from_800_to_2500_nm": 100}, "structure": {"cell": {"a": 5.412, "c": 8.681}, "sites": [["Mg", "4f", "1/3", "2/3", 0.0652], ["Al", "2a", 0, 0, 0], ["Al", "6h", 0.8294, 0.6588, 0.25]], "relaxed_in": "r²SCAN", "starting_structure": "a calculated one from the Alexandria database"}, "ground_state": {"method": "r²SCAN", "program": "dft", "energy_above_hull_meV_per_atom": 0, "magnetic_order": "none"}, "notes_on_the_results": {"notes": ["The free electrons' plasma energy is 6.88 eV (6.8 across c and 7.0 along c). With the transitions between bands, the lowest plasmon lies at 14.19 eV, where the mean ε₁ rises through zero and ε₂, with the free electrons' part, is 0.05.", "The mean ε₂ of the transitions between bands is already over 1 at 0.3 eV, the lowest energy that is looked at, so no onset is given. A clear window, in which it stays under 1 just above the plasmon, is looked for only where the plasmon lies under 5 eV.", "The absorption of a small sphere of it in water has no strong, clear peak between 0.5 and 5 eV, but rises to 62 μm² per μm³ by 5 eV. The sphere's plasmon needs ε₁ near −3.5 and a small ε₂."]}, "run_times": {"this_property": ["r²SCAN single point with independent-particle optics (12 atoms, 320 k-points, 101 bands, k·p interpolation between the k-points): 1.8 min on 4 vCPUs (Intel Xeon)."]}}